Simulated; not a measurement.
{"formula": "NaAlW2O8", "space_group": "C2/c", "property": "band gap under pressure", "method": {"name": "r²SCAN, from cells of slightly less and more volume with the shape and atoms relaxed, at 0 K", "program": "dft", "known_error": "In our tests of r²SCAN on nine mostly stiff crystals without moments, the gap's dE/d ln V was on average 1.0 eV from the measured one and its dE/dP 7 meV per GPa, though a soft crystal's error per GPa can be many times that."}, "notes": ["The slopes leave out spin–orbit coupling, which can change them.", "The remaining notes are on the crystal's structure and ground state.", "In a wide-gap oxide of Ti, V, Nb, Ta, Mo or W, the gap in r²SCAN is typically 0 to 15% below the measured edge of absorption, by our tests."], "caution": "Some of these results are doubtful; see the notes after them.", "structure": {"cell": {"a": 9.676, "b": 5.272, "c": 13.154, "beta": 90.87}, "sites": [["Na", "4e", 0, 0.0805, 0.25], ["Al", "4a", 0, 0, 0], ["W", "8f", 0.1735, 0.4658, 0.6218], ["O", "8f", 0.0724, 0.1789, 0.6136], ["O", "8f", 0.0918, 0.2975, 0.0468], ["O", "8f", 0.1531, 0.0819, 0.4209], ["O", "8f", 0.173, 0.4188, 0.2458]], "relaxed_in": "r²SCAN", "starting_structure": "a calculated one from the Materials Cloud three-dimensional crystals database, as copied in the data set Massive Atomic Diversity"}, "values": {"gap_slope_with_pressure_meV_per_GPa": -0.7, "gap_slope_with_log_volume_eV": 0.03, "least_direct_gap_slope_with_log_volume_eV": null, "hydrostatic_bulk_modulus_GPa": 35.7}, "ground_state": {"method": "r²SCAN", "program": "dft", "energy_above_hull_meV_per_atom": 20, "band_gap_eV": 4.99, "band_gap_with_spin_orbit_eV": 4.97, "magnetic_order": "none"}, "notes_on_the_results": {"notes": ["With 2% less and more volume (steps of 0.02 in ln V), and the shape and atoms relaxed, the pressure changes by +0.72 and −0.71 GPa, which is a bulk modulus of 35.7 GPa. Each 1% of volume changes a by 0.03%, b by 0.33% and c by 0.63%, and the angles too.", "The r²SCAN gap changes by −4 meV when squeezed and by −3 meV when stretched, so dE/d ln V is 0.03 eV and dE/dP is −0.7 meV per GPa. The two sides differ, so that slope is rough.", "The least direct gap changes by −3 meV when squeezed and by −10 meV when stretched. Those make no single slope. The squeezed side alone gives a dE/d ln V of 0.17 eV and the stretched side −0.48, and neither counts as a result.", "A slope of under 1 eV in the volume is within the method's error, so even its sign is unsure.", "The remaining notes are on the crystal's structure and ground state.", "The crystal lies 20 meV per atom above another structure of this formula, one built by analogy with a form of NaGaW₂O₈, in space group P2/c."]}, "run_times": {"this_property": ["r²SCAN relaxation in a fixed cell, 9 runs (24 atoms, 120 k-points): from 12 s (1 step) to 43 s (6 steps) on 16 vCPUs (AMD EPYC), summing to 4.0 min.", "r²SCAN single point with band energies, 3 runs (24 atoms, 30 k-points, bands at 51 k-points): 10 to 13 s each on 16 vCPUs (AMD EPYC), summing to 33 s.", "Together these used 73 vCPU-minutes."]}}